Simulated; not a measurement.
{"formula": "K2CuF5", "space_group": "P4/mmm", "property": "Bader charges", "method": {"name": "r²SCAN, with Bader's analysis of the density", "program": "our DFT code", "known_error": "In our tests on over 100 crystals, our DFT code's and VASP's mean charges of an element differed by 0.01 e in the median, and by about 0.3 e at most, in perchlorates, where our DFT code's match a calculation with all the electrons."}, "notes": ["A Bader charge is not an oxidation state: in a salt it's usually smaller, and in an alloy it also counts how the atoms share the space.", "Our own script averages the atoms' charges, and gives any maximum of the density on a bond between two like atoms of a non-metal or metalloid to those atoms.", "The remaining notes are on the crystal's structure and ground state.", "r²SCAN can choose the wrong magnetic order, or give one to a crystal that really has none."], "caution": "The crystal's structure or ground state is in some doubt; see the notes after the results.", "values": {"mean_charges_e": {"K": 0.91, "Cu": 1.73, "F": -0.71}, "mean_basin_volumes_Å3": {"K": 19.1, "Cu": 6.8, "F": 14.9}}, "structure": {"cell": {"a": 5.881, "c": 3.777}, "sites": [["K", "2e", 0, 0.5, 0.5], ["Cu", "1a", 0, 0, 0], ["F", "1b", 0, 0, 0.5], ["F", "4j", 0.2253, 0.2253, 0]], "relaxed_in": "r²SCAN", "starting_structure": "a calculated one from the Alexandria database"}, "ground_state": {"method": "r²SCAN", "program": "our DFT code", "energy_above_hull_meV_per_atom": 16, "magnetic_order": "antiferromagnetic"}, "notes_on_the_results": {"notes": ["The basins leave out 8% of the cell, where the density is under 0.001 electrons per bohr³.", "The remaining notes are on the crystal's structure and ground state.", "The crystal lies 16 meV per atom above another structure of this formula, one from our own calculations in space group Pnma.", "Without a U, the gap in r²SCAN of a compound with moments on an open d shell can be several times too narrow."]}, "run_times": {"this_property": ["Our DFT code, r²SCAN single point with Bader charges (16 atoms, 192 k-points, spin-polarised): 36 s on 16 vCPUs (Intel Xeon)."]}}